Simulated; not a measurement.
{"formula": "Hf3Co2Si3", "space_group": "Cmcm", "property": "pair of antisites", "of": {"defect": "Co and Si on each other's sites", "charge": 0}, "method": {"name": "r²SCAN supercell, relaxed in a fixed cell", "program": "dft", "known_error": "It wasn't checked against measurement; in our tests larger cells changed it by up to 0.52 eV, and may change it by more where the two atoms aren't neighbours or leave their sites."}, "notes": ["Two nearby atoms of unlike elements, from among Co, Hf and Si, were exchanged in a ferromagnetic supercell of 80 atoms that repeats every 9.9 Å, and all atoms were relaxed in the fixed cell.", "An element's sites are numbered in the order in which the structure lists them.", "The values leave out spin–orbit coupling.", "The remaining notes are on the crystal's structure and ground state.", "r²SCAN puts the magnetic metals Cr, Fe and Co too low in energy beside many of their compounds, so one that has been made can seem unstable, most of all where that element is among its competing phases.", "r²SCAN can give a metal moments that are too large, or that the real one lacks, and can choose the wrong order."], "caution": "The crystal's structure or ground state is in some doubt; see the notes after the results.", "values": {"energy_to_exchange_two_nearby_atoms_eV": 1.98}, "structure": {"cell": {"a": 3.817, "b": 9.865, "c": 12.755}, "sites": [["Hf", "4c", 0, 0.1334, 0.25], ["Hf", "8f", 0, 0.4238, 0.1164], ["Co", "8f", 0, 0.2796, 0.5805], ["Si", "4c", 0, 0.8334, 0.25], ["Si", "8f", 0, 0.1108, 0.0424]], "relaxed_in": "r²SCAN", "starting_structure": "a calculated one from the Materials Project"}, "ground_state": {"method": "r²SCAN", "program": "dft", "energy_above_hull_meV_per_atom": 11, "magnetic_order": "ferromagnetic", "kind_of_order_is_decided_in_this_method": false}, "notes_on_the_results": {"notes": ["The cheapest pair is Co–Si2 (2.25 Å), whose exchange takes 1.98 eV.", "The mean distance to the atoms that were nearest to each site goes from 2.30 to 2.39 Å with Si on Co's site (3 Si and 1 Co, which end at 2.22 to 2.54 Å) and from 2.30 to 2.35 Å with Co on Si2's site (2 Si and 2 Co, which end at 2.22 to 2.58 Å).", "The exchanged atoms' moments: Co +0.9 μB, against +0.7 on its own site. Each is counted in a sphere whose size follows the atom's shortest bond, so part of a change can come from that. It changes the crystal's net moment by −0.96 μB.", "A learned potential (PET-OMat) gave DFT its first guesses, and found no other low minimum by pushing the atoms around this pair, leaving aside any in which it goes back. Also relaxed: Co–Si2 (2.29 Å), 0.25 eV higher; Co–Si1 (2.43 Å), 0.51 eV higher. That comparison is only on the relaxation's coarser k-points. Further pairs were relaxed only with that potential, which puts Hf1–Si1 (2.75 Å), Co–Hf2 (2.81 Å), Hf2–Si2 (2.80 Å) and 7 more higher, though it can misrank them.", "The remaining notes are on the crystal's structure and ground state.", "The magnetic order is undecided, since the lowest states are too close to rank with confidence."]}, "run_times": {"this_property": ["The learned potential PET-OMat, relaxations of a supercell with an antisite pair (80 atoms, 13 defect positions): 45 s on 16 vCPUs (AMD EPYC).", "r²SCAN relaxation in a fixed cell, 4 runs (80 atoms, 3×3×3 k-mesh, spin-polarised): from 9.0 min to 14 min (both of those: 6 steps) on 16 vCPUs, summing to 45 min.", "r²SCAN single point, 3 runs (80 atoms, 3×3×3 k-mesh, spin-polarised): 3.6 to 8.8 min each on 16 vCPUs, summing to 16 min.", "r²SCAN single point (80 atoms, 144 k-points, spin-polarised): 11 min on 32 vCPUs (AMD EPYC).", "r²SCAN single point, 2 runs (16 atoms, spin-polarised): 28 s (135 k-points) and 3.1 min (720 k-points) on 4 vCPUs (Intel Xeon 6975P-C).", "Together these used 23 vCPU-hours.", "Its runs, timed or not, include those on the perfect crystal."]}}